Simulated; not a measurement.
{"subject": "Diffusion of Ni along the coincidence interface of Ir(111) with β-Si3N4(0001)", "series": ["Solutes and the host's own atoms diffusing along the coincidence interface of Ir(111) with β-Si3N4(0001), in which the moving element changes", "Diffusion of Ni along interfaces of Ir (fcc), in which the liner or cap changes"], "method": "Plane-wave PAW r²SCAN, at a cutoff of 570 eV, with no spin–orbit coupling, zero-point energy, tunnelling or entropy. The periodic cell has 293 sites and one defect, 13.6 Å from its images. Its size is fixed, as are the atoms at its second interface, 10.9 Å away through the Ir and 12.0 Å on the other side. The perfect crystal's cell has 108 sites, and meshes that are about as dense. A learned potential proposed the defect's forms and the hops between them, some of several atoms at once, from 4.4 Å into the Ir, where heights are negative, to 1.0 Å beyond the interface. The guest wasn't tried on the sites of the Si3N4 or inside that, where it may lie lower. An optimiser of ours then relaxed on r²SCAN's forces the forms that might be lowest, and the forms and saddles of the lowest routes, aiming at 0.03 eV/Å, on 2 k-points and with a Gaussian smearing of 0.25 eV. It passed by those of the host's hops that the potential, corrected by the case's DFT results, put about 0.3 eV or more under their route's top. For some lesser hop it found only a path that stays under the route's top, and no saddle. Hops in which atoms pass from site to site in a ring round the cell were left out. Each relaxed hop was traced from end to end, in steps that move no atom by more than about 1 Å, so a short one may have no points but its ends and its top. No frequencies were calculated. Each energy is a single point on 16 k-points, with a search for lower electronic states, extrapolated from a smearing of 0.15 eV. There the program solves a few k-points and interpolates to the rest, and the search's trials take a coarser mesh. The other methods are such single points on r²SCAN's deciding structures, on 16 k-points, scaled to their own volume of Ir: PBEsol (480 eV, lengths × 0.9959) and RPBE (480 eV, lengths × 1.011). Lengths, charges and moments are r²SCAN's. A route is a chain of hops that carries Ni on without end, at least partly along the named direction, and its migration barrier is its highest point over that defect's lowest form. A guest and its vacancy or extra atom travel together, within about half the cell's width, so routes on which they part are left out. Each activation energy counts from the lowest state in its own cell, so where the interface binds the mover it can have a higher one than the crystal and still carry more. An activation energy adds the cost of forming that defect from the lowest state of Ni in the same cell, with the host's atoms taken from or given to the perfect crystal.", "known_errors": "In random cases without a gap, a second search, twice as hard and on another potential, changed the easiest direction's value by 0.03 eV on average (2% of the mean value), and by over 0.1 eV in 4 of 32, and the other direction's by 0.02 eV on average (1% of the mean value), and by over 0.1 eV in 3 of 32. In tests, mostly of metals' grain boundaries, a new search in a cell of about twice the area changed the easiest direction's value by 0.15 eV on average (8% of the mean value), and by over 0.1 eV in 7 of 12, and the other direction's by 0.13 eV on average (6% of the mean value), and by over 0.1 eV in 3 of 11. One ordered boundary or interface at 0 K isn't a real one, which is more disordered and has many routes.", "lab_check": "This sort missed its lab check, of activation energies along wires' interfaces. Differences between liners or caps were off by 0.39 eV, or 128% of their measured size. Real liners and caps are often amorphous, and ours are crystals.", "clean_interface": {"method": "r²SCAN", "surface_cells_of_wire_and_partner": [25, 3], "angle_between_their_shortest_lattice_vectors_deg": 30.0, "wire_strain_percent": 0, "partner_principal_strains_percent": [3.2, 3.2], "wire_thickness_A": 10.9, "partner_thickness_A": 12.0, "wire_atoms_in_a_full_layer": 25, "wire_atoms_added_at_the_interface": 0, "wires_outer_layers": [{"atoms": 25, "spacing_from_the_partners_first_layer_A": 2.03}], "pairs_across_the_interface": {"Ir-N": {"shortest_A": 2.04, "within_2.54_A": {"pairs_per_nm2": 9.4, "mean_A": 2.15}}, "Ir-Si": {"shortest_A": 2.26, "within_3.02_A": {"pairs_per_nm2": 13.7, "mean_A": 2.55}}}, "work_of_parting_one_layer_within_the_wire_J_m2": 4.24, "found_by": "learned potentials' searches over translations and the number of the wire's atoms, with the lowest forms relaxed in r²SCAN. The orientation and termination were chosen, and the interface was kept sharp."}, "in_the_perfect_crystal": [{"defect": "Ni on a site", "searched": {"PET-MAD": {"starts": 5, "forms": 1}, "r²SCAN": {"forms": 1}}, "forms": [{"form": "A", "Ni": {"neighbours_A": {"Ir": [2.7, 2.7, 2.7, 2.7, 2.7, 2.7, 2.7, 2.7, 2.7, 2.7, 2.7, 2.7]}, "next_atom_beyond_those_A": 3.83, "Voronoi_volume_A3": 14.0, "from_the_nearest_Ir_site_A": 0.0, "Bader_charge_e": 0.38, "moment_muB": 0.62}, "over_the_lowest_form_eV": {"r²SCAN": 0.0}}], "lowest_form_over_the_lowest_state_of_Ni_here_eV": {"r²SCAN": 0.0, "PBEsol": 0.0, "RPBE": 0.0}}, {"defect": "Ni in place of Ir, with one Ir vacancy", "searched": {"PET-MAD": {"starts": 20, "forms": 5, "paths": 10}, "r²SCAN": {"forms": 4, "paths": 2}}, "forms": [{"form": "A", "Ni": {"neighbours_A": {"Ir": [2.7, 2.7, 2.7, 2.7, 2.7, 2.7, 2.7, 2.7, 2.71, 2.71, 2.72, 2.72]}, "next_atom_beyond_those_A": 3.83, "Voronoi_volume_A3": 14.0, "from_the_nearest_Ir_site_A": 0.0, "Bader_charge_e": 0.36, "moment_muB": 0.44}, "emptiest_Ir_site_before_it_was_emptied": {"neighbours_A": {"Ir": [2.72, 2.72, 2.72, 2.72, 2.72, 2.72, 2.72, 2.72, 2.72, 2.72, 2.72, 2.72]}, "next_atom_beyond_those_A": 3.84, "Voronoi_volume_A3": 14.2}, "nearest_atom_to_that_site_now_A": 2.67, "Ni_to_that_A": 4.71, "over_the_lowest_form_eV": {"r²SCAN": 0.0}}, {"form": "B", "Ni": {"neighbours_A": {"Ir": [2.7, 2.7, 2.7, 2.7, 2.7, 2.7, 2.71, 2.71, 2.71, 2.71, 2.72, 2.74]}, "next_atom_beyond_those_A": 3.83, "Voronoi_volume_A3": 14.0, "from_the_nearest_Ir_site_A": 0.01, "Bader_charge_e": 0.4, "moment_muB": 0.69}, "emptiest_Ir_site_before_it_was_emptied": {"neighbours_A": {"Ir": [2.72, 2.72, 2.72, 2.72, 2.72, 2.72, 2.72, 2.72, 2.72, 2.72, 2.72, 2.72]}, "next_atom_beyond_those_A": 3.84, "Voronoi_volume_A3": 14.2}, "nearest_atom_to_that_site_now_A": 2.68, "Ni_to_that_A": 5.43, "over_the_lowest_form_eV": {"r²SCAN": 0.03}}, {"form": "C", "Ni": {"neighbours_A": {"Ir": [2.7, 2.7, 2.71, 2.71, 2.71, 2.71, 2.71, 2.71, 2.71, 2.71, 2.73, 2.73]}, "next_atom_beyond_those_A": 3.83, "Voronoi_volume_A3": 14.1, "from_the_nearest_Ir_site_A": 0.0, "Bader_charge_e": 0.37, "moment_muB": 0.54}, "emptiest_Ir_site_before_it_was_emptied": {"neighbours_A": {"Ir": [2.72, 2.72, 2.72, 2.72, 2.72, 2.72, 2.72, 2.72, 2.72, 2.72, 2.72, 2.72]}, "next_atom_beyond_those_A": 3.84, "Voronoi_volume_A3": 14.2}, "nearest_atom_to_that_site_now_A": 2.68, "Ni_to_that_A": 6.08, "over_the_lowest_form_eV": {"r²SCAN": 0.07}}, {"form": "D", "Ni": {"neighbours_A": {"Ir": [2.66, 2.66, 2.66, 2.67, 2.68, 2.68, 2.72, 2.72, 2.72, 2.73, 2.77]}, "next_atom_beyond_those_A": 3.76, "Voronoi_volume_A3": 15.0, "from_the_nearest_Ir_site_A": 0.06, "Bader_charge_e": 0.36, "moment_muB": 0.37}, "emptiest_Ir_site_before_it_was_emptied": {"neighbours_A": {"Ir": [2.72, 2.72, 2.72, 2.72, 2.72, 2.72, 2.72, 2.72, 2.72, 2.72, 2.72, 2.72]}, "next_atom_beyond_those_A": 3.84, "Voronoi_volume_A3": 14.2}, "nearest_atom_to_that_site_now_A": 2.66, "Ni_to_that_A": 2.66, "over_the_lowest_form_eV": {"r²SCAN": 0.09}}], "lowest_form_over_the_lowest_state_of_Ni_here_eV": {"r²SCAN": 1.66, "PBEsol": 1.89, "RPBE": 1.56}, "main_hops": [{"hop": 1, "between_forms": ["D", "D"], "atoms_that_move_A": [["Ni", 2.61]], "Ni_at_the_top": {"neighbours_A": {"Ir": [2.42, 2.42, 2.42, 2.42]}, "next_atom_beyond_those_A": 2.95, "Voronoi_volume_A3": 17.3, "Bader_charge_e": 0.46, "moment_muB": 0.96}, "top_over_its_two_ends_eV": {"r²SCAN": [1.18, 1.18]}, "top_over_the_lowest_form_eV": {"r²SCAN": 1.27}}, {"hop": 2, "between_forms": ["D", "D"], "atoms_that_move_A": [["Ir", 2.64]], "Ir_at_the_top": {"neighbours_A": {"Ni": [2.38], "Ir": [2.46, 2.49, 2.58, 2.74, 2.74]}, "next_atom_beyond_those_A": 3.14, "Voronoi_volume_A3": 17.6, "Bader_charge_e": 0.04, "moment_muB": 0.0}, "top_over_its_two_ends_eV": {"r²SCAN": [2.23, 2.23]}, "top_over_the_lowest_form_eV": {"r²SCAN": 2.33}}], "lowest_route_in_any_direction": {"hops_in_a_repeat": 4, "repeat_A": 2.72, "highest_hop": 2, "migration_barrier_eV": {"r²SCAN": 2.33, "PBEsol": 2.44, "RPBE": 2.21}}}, {"defect": "Ni as an interstitial, or on a site beside an interstitial Ir atom", "not_calculated": "The learned potential put this defect's forms, and any routes that it found, over 1 eV above another's."}], "at_the_interface": [{"defect": "Ni on a site", "searched": {"PET-MAD": {"starts": 66, "forms": 51}, "r²SCAN": {"forms": 1}}, "forms": [{"form": "A", "Ni": {"height_A": -1.18, "neighbours_A": {"N": [1.95]}, "next_atom_beyond_those_A": 2.52, "Voronoi_volume_A3": 12.5, "from_the_nearest_Ir_site_A": 0.28, "Bader_charge_e": 0.44, "moment_muB": 0.0}, "host_atoms_well_off_their_sites": 1, "over_the_lowest_form_eV": {"r²SCAN": 0.0}}], "lowest_form_over_the_lowest_state_of_Ni_here_eV": {"r²SCAN": 0.0, "PBEsol": 0.0, "RPBE": 0.0}}, {"defect": "Ni in place of Ir, with one Ir vacancy", "searched": {"PET-MAD": {"starts": 422, "forms": 453, "paths": 808}, "r²SCAN": {"forms": 53, "paths": 32, "further_tops_looked_at": 12}}, "forms": [{"form": "A", "Ni": {"height_A": -1.13, "neighbours_A": {"N": [2.09]}, "next_atom_beyond_those_A": 2.56, "Voronoi_volume_A3": 14.1, "from_the_nearest_Ir_site_A": 0.15, "Bader_charge_e": 0.45, "moment_muB": 0.66}, "emptiest_Ir_site_before_it_was_emptied": {"height_A": -1.27, "neighbours_A": {"Si": [2.26], "Ir": [2.55, 2.6, 2.64, 2.66, 2.67, 2.67, 2.68, 2.74, 2.85], "N": [2.89, 2.95]}, "next_atom_beyond_those_A": 3.65, "Voronoi_volume_A3": 13.4}, "nearest_atom_to_that_site_now_A": 2.05, "Ni_to_that_A": 2.55, "over_the_lowest_form_eV": {"r²SCAN": 0.0}}, {"form": "B", "Ni": {"height_A": -1.14, "neighbours_A": {"N": [2.12]}, "next_atom_beyond_those_A": 2.54, "Voronoi_volume_A3": 14.0, "from_the_nearest_Ir_site_A": 0.14, "Bader_charge_e": 0.45, "moment_muB": 0.69}, "emptiest_Ir_site_before_it_was_emptied": {"height_A": -1.27, "neighbours_A": {"Si": [2.26], "Ir": [2.55, 2.6, 2.64, 2.66, 2.67, 2.67, 2.68, 2.74, 2.85], "N": [2.89, 2.95]}, "next_atom_beyond_those_A": 3.65, "Voronoi_volume_A3": 13.4}, "nearest_atom_to_that_site_now_A": 2.05, "Ni_to_that_A": 2.55, "over_the_lowest_form_eV": {"r²SCAN": 0.06}}, {"form": "C", "Ni": {"height_A": -0.91, "neighbours_A": {"N": [2.1], "Si": [2.5], "Ir": [2.58, 2.65, 2.71, 2.71, 2.74, 2.78, 2.79, 2.79]}, "next_atom_beyond_those_A": 3.53, "Voronoi_volume_A3": 15.0, "from_the_nearest_Ir_site_A": 0.05, "Bader_charge_e": 0.45, "moment_muB": 0.66}, "emptiest_Ir_site_before_it_was_emptied": {"height_A": -1.11, "neighbours_A": {"N": [2.16]}, "next_atom_beyond_those_A": 2.61, "Voronoi_volume_A3": 13.6}, "nearest_atom_to_that_site_now_A": 2.21, "Ni_to_that_A": 2.89, "over_the_lowest_form_eV": {"r²SCAN": 0.83}}, {"form": "D", "Ni": {"height_A": -1.06, "neighbours_A": {"N": [2.09]}, "next_atom_beyond_those_A": 2.52, "Voronoi_volume_A3": 13.0, "from_the_nearest_Ir_site_A": 0.14, "Bader_charge_e": 0.37, "moment_muB": 0.0}, "emptiest_Ir_site_before_it_was_emptied": {"height_A": -0.95, "neighbours_A": {"N": [2.08]}, "next_atom_beyond_those_A": 2.63, "Voronoi_volume_A3": 14.0}, "nearest_atom_to_that_site_now_A": 2.1, "Ni_to_that_A": 2.88, "over_the_lowest_form_eV": {"r²SCAN": 1.33}}, {"form": "E", "Ni": {"height_A": -0.77, "neighbours_A": {"N": [1.99]}, "next_atom_beyond_those_A": 2.61, "Voronoi_volume_A3": 15.9, "from_the_nearest_Ir_site_A": 0.13, "Bader_charge_e": 0.51, "moment_muB": 0.7}, "emptiest_Ir_site_before_it_was_emptied": {"height_A": -1.11, "neighbours_A": {"Ir": [2.61, 2.63, 2.63, 2.66, 2.67, 2.7, 2.74, 2.76, 2.83], "N": [3.1]}, "next_atom_beyond_those_A": 3.48, "Voronoi_volume_A3": 16.5}, "nearest_atom_to_that_site_now_A": 2.54, "Ni_to_that_A": 2.84, "over_the_lowest_form_eV": {"r²SCAN": 1.34}}, {"form": "F", "Ni": {"height_A": -0.9, "neighbours_A": {"N": [1.97]}, "next_atom_beyond_those_A": 2.52, "Voronoi_volume_A3": 15.8, "from_the_nearest_Ir_site_A": 0.31, "Bader_charge_e": 0.54, "moment_muB": 0.73}, "emptiest_Ir_site_before_it_was_emptied": {"height_A": -0.95, "neighbours_A": {"N": [2.37], "Ir": [2.63, 2.68, 2.73, 2.74, 2.74, 2.76, 2.76, 2.77, 2.81]}, "next_atom_beyond_those_A": 3.37, "Voronoi_volume_A3": 15.5}, "nearest_atom_to_that_site_now_A": 2.33, "Ni_to_that_A": 2.33, "over_the_lowest_form_eV": {"r²SCAN": 1.51}}, {"form": "G", "Ni": {"height_A": -1.12, "neighbours_A": {"Si": [2.39], "Ir": [2.59, 2.6, 2.61, 2.62, 2.64, 2.66, 2.67, 2.86]}, "next_atom_beyond_those_A": 3.19, "Voronoi_volume_A3": 15.3, "from_the_nearest_Ir_site_A": 0.05, "Bader_charge_e": 0.12, "moment_muB": 0.0}, "emptiest_Ir_site_before_it_was_emptied": {"height_A": -0.95, "neighbours_A": {"N": [2.37], "Ir": [2.63, 2.68, 2.73, 2.74, 2.74, 2.76, 2.76, 2.77, 2.81]}, "next_atom_beyond_those_A": 3.37, "Voronoi_volume_A3": 15.5}, "nearest_atom_to_that_site_now_A": 2.41, "Ni_to_that_A": 2.77, "over_the_lowest_form_eV": {"r²SCAN": 1.52}}, {"form": "H", "Ni": {"height_A": -1.1, "neighbours_A": {"N": [2.08]}, "next_atom_beyond_those_A": 2.56, "Voronoi_volume_A3": 13.9, "from_the_nearest_Ir_site_A": 0.15, "Bader_charge_e": 0.4, "moment_muB": 0.49}, "emptiest_Ir_site_before_it_was_emptied": {"height_A": -1.1, "neighbours_A": {"Si": [2.38], "Ir": [2.64, 2.66, 2.67, 2.67, 2.69, 2.7, 2.7, 2.74, 2.85]}, "next_atom_beyond_those_A": 3.22, "Voronoi_volume_A3": 14.6}, "nearest_atom_to_that_site_now_A": 2.45, "Ni_to_that_A": 2.6, "over_the_lowest_form_eV": {"r²SCAN": 1.59}}, {"form": "I", "Ni": {"height_A": -1.07, "neighbours_A": {"Ir": [2.58, 2.59, 2.64, 2.65, 2.68, 2.74, 2.77, 2.86], "N": [2.65]}, "next_atom_beyond_those_A": 3.38, "Voronoi_volume_A3": 17.0, "from_the_nearest_Ir_site_A": 0.14, "Bader_charge_e": 0.44, "moment_muB": 0.9}, "emptiest_Ir_site_before_it_was_emptied": {"height_A": -1.1, "neighbours_A": {"Si": [2.38], "Ir": [2.64, 2.66, 2.67, 2.67, 2.69, 2.7, 2.7, 2.74, 2.85]}, "next_atom_beyond_those_A": 3.22, "Voronoi_volume_A3": 14.6}, "nearest_atom_to_that_site_now_A": 2.5, "Ni_to_that_A": 2.8, "over_the_lowest_form_eV": {"r²SCAN": 1.74}}, {"form": "J", "Ni": {"height_A": -1.17, "neighbours_A": {"Ir": [2.55, 2.56, 2.56, 2.61, 2.63, 2.7, 2.71, 2.84]}, "next_atom_beyond_those_A": 3.18, "Voronoi_volume_A3": 17.2, "from_the_nearest_Ir_site_A": 0.1, "Bader_charge_e": 0.36, "moment_muB": 0.72}, "emptiest_Ir_site_before_it_was_emptied": {"height_A": -0.87, "neighbours_A": {"N": [2.12]}, "next_atom_beyond_those_A": 2.66, "Voronoi_volume_A3": 14.6}, "nearest_atom_to_that_site_now_A": 2.24, "Ni_to_that_A": 2.77, "over_the_lowest_form_eV": {"r²SCAN": 1.77}}], "main_hops": [{"hop": 1, "between_forms": ["I", "G"], "atoms_that_move_A": [["Ni", 2.83]], "Ni_at_the_top": {"height_A": -0.6, "neighbours_A": {"N": [2.18], "Ir": [2.4, 2.49, 2.7]}, "next_atom_beyond_those_A": 2.88, "Voronoi_volume_A3": 18.5, "Bader_charge_e": 0.55, "moment_muB": 1.07}, "top_over_its_two_ends_eV": {"r²SCAN": [1.12, 1.34]}, "top_over_the_lowest_form_eV": {"r²SCAN": 2.85}}, {"hop": 2, "between_forms": ["J", "E"], "atoms_that_move_A": [["Ni", 2.87]], "Ni_at_the_top": {"height_A": -1.08, "neighbours_A": {"Ir": [2.37, 2.39, 2.4]}, "next_atom_beyond_those_A": 2.86, "Voronoi_volume_A3": 19.5, "Bader_charge_e": 0.47, "moment_muB": 1.1}, "top_over_its_two_ends_eV": {"r²SCAN": [1.27, 1.7]}, "top_over_the_lowest_form_eV": {"r²SCAN": 3.04}}, {"hop": 3, "between_forms": ["one that isn't listed", "one that isn't listed"], "atoms_that_move_A": [["Ir", 2.65]], "Ir_at_the_top": {"height_A": -2.92, "neighbours_A": {"Ir": [2.44, 2.54, 2.57, 2.69, 2.73], "Ni": [2.52]}, "next_atom_beyond_those_A": 3.05, "Voronoi_volume_A3": 17.6, "Bader_charge_e": 0.01, "moment_muB": 0.04}, "top_over_the_lowest_form_eV": {"r²SCAN": 3.05}}, {"hop": 4, "between_forms": ["one that isn't listed", "one that isn't listed"], "atoms_that_move_A": [["Ir", 1.85], ["Si", 0.84]], "Ir_at_the_top": {"height_A": -0.65, "neighbours_A": {"N": [2.22, 2.61], "Si": [2.32], "Ir": [2.44, 2.54, 2.72]}, "next_atom_beyond_those_A": 2.97, "Voronoi_volume_A3": 16.7, "Bader_charge_e": -0.29, "moment_muB": 0.02}, "top_over_the_lowest_form_eV": {"r²SCAN": 3.11}}, {"hop": 5, "between_forms": ["C", "one that isn't listed"], "atoms_that_move_A": [["Ir", 2.56]], "Ir_at_the_top": {"height_A": -1.08, "neighbours_A": {"Si": [2.27], "N": [2.42], "Ir": [2.51, 2.72, 2.77, 2.79], "Ni": [2.52]}, "next_atom_beyond_those_A": 3.17, "Voronoi_volume_A3": 17.4, "Bader_charge_e": -0.45, "moment_muB": 0.11}, "top_over_the_lowest_form_eV": {"r²SCAN": 3.14}}, {"hop": 6, "between_forms": ["C", "F"], "atoms_that_move_A": [["Ir", 2.76]], "Ir_at_the_top": {"height_A": -0.84, "neighbours_A": {"N": [2.13, 2.64], "Ni": [2.47], "Ir": [2.5, 2.55], "Si": [2.63, 2.68]}, "next_atom_beyond_those_A": 3.09, "Voronoi_volume_A3": 17.4, "Bader_charge_e": 0.15, "moment_muB": 0.29}, "top_over_its_two_ends_eV": {"r²SCAN": [2.34, 1.66]}, "top_over_the_lowest_form_eV": {"r²SCAN": 3.16}}, {"hop": 7, "between_forms": ["one that isn't listed", "one that isn't listed"], "atoms_that_move_A": [["Ir", 2.64]], "Ir_at_the_top": {"height_A": -2.91, "neighbours_A": {"Ir": [2.42, 2.53, 2.61, 2.67, 2.78, 3.03], "Ni": [2.5]}, "next_atom_beyond_those_A": 3.14, "Voronoi_volume_A3": 17.4, "Bader_charge_e": -0.0, "moment_muB": -0.01}, "top_over_the_lowest_form_eV": {"r²SCAN": 3.3}}, {"hop": 8, "between_forms": ["H", "D"], "atoms_that_move_A": [["Ir", 2.46]], "Ir_at_the_top": {"height_A": -1.27, "neighbours_A": {"Si": [2.3], "Ni": [2.39], "Ir": [2.48, 2.64, 2.67, 2.79, 2.86]}, "next_atom_beyond_those_A": 3.02, "Voronoi_volume_A3": 17.0, "Bader_charge_e": -0.62, "moment_muB": 0.0}, "top_over_its_two_ends_eV": {"r²SCAN": [1.75, 2.0]}, "top_over_the_lowest_form_eV": {"r²SCAN": 3.33}}], "lowest_route_along_[-101]": {"hops_in_a_repeat": 31, "repeat_A": {"[-101]": 13.59, "[1-21]": 0.0}, "highest_hop": 6, "migration_barrier_eV": {"r²SCAN": 3.16, "PBEsol": 3.58, "RPBE": 2.86}}, "lowest_route_along_[1-21]": {"hops_in_a_repeat": 23, "repeat_A": {"[-101]": 6.8, "[1-21]": 11.77}, "highest_hop": 8, "migration_barrier_eV": {"r²SCAN": 3.33, "PBEsol": 3.71, "RPBE": 3.08}}}, {"defect": "Ni as an interstitial, or on a site beside an interstitial Ir atom", "searched": {"PET-MAD": {"starts": 312, "paths": 394}, "r²SCAN": {"paths": 6, "further_tops_looked_at": 8}}, "main_hops": [{"hop": 1, "between_forms": ["D", "E"], "atoms_that_move_A": [["Ni", 3.85]], "Ni_at_the_top": {"height_A": 0.56, "neighbours_A": {"N": [1.75]}, "next_atom_beyond_those_A": 2.23, "Voronoi_volume_A3": 11.8, "Bader_charge_e": 0.34, "moment_muB": 0.0}, "top_over_its_two_ends_eV": {"r²SCAN": [2.2, 1.42]}, "top_over_the_lowest_form_eV": {"r²SCAN": 2.85}}], "lowest_route_along_[-101]": {"hops_in_a_repeat": 16, "repeat_A": {"[-101]": 6.8, "[1-21]": 11.77}, "highest_hop": 1, "migration_barrier_eV": {"r²SCAN": 2.85, "PBEsol": 2.95, "RPBE": 2.57}}, "lowest_route_along_[1-21]": {"hops_in_a_repeat": 16, "repeat_A": {"[-101]": 6.8, "[1-21]": 11.77}, "highest_hop": 1, "migration_barrier_eV": {"r²SCAN": 2.85, "PBEsol": 2.95, "RPBE": 2.57}}}], "result": {"in the perfect crystal": {"carried_in_r²SCAN_by": "Ni in place of Ir, with one Ir vacancy", "activation_energy_eV": {"r²SCAN": 3.98, "PBEsol": 4.33, "RPBE": 3.77}}, "along [-101]": {"carried_in_r²SCAN_by": "Ni as an interstitial, or on a site beside an interstitial Ir atom", "activation_energy_eV": {"r²SCAN": 3.0, "PBEsol": 3.06, "RPBE": 2.86}}, "along [1-21]": {"carried_in_r²SCAN_by": "Ni as an interstitial, or on a site beside an interstitial Ir atom", "activation_energy_eV": {"r²SCAN": 3.0, "PBEsol": 3.06, "RPBE": 2.86}}, "easiest_top_over_the_lowest_state_in_the_perfect_crystal_eV": {"r²SCAN": 2.12, "PBEsol": 2.21, "RPBE": 2.06}, "easiest_direction_less_the_perfect_crystal_eV": {"r²SCAN": -0.98, "PBEsol": -1.26, "RPBE": -0.91}, "with_the_segregation_energy_counted": {"about": "That difference plus the segregation energy is the change in the activation energy of the flux of Ni, while it's dilute and in equilibrium with the perfect crystal. A strongly bound one soon fills its sites, and then gains less.", "easiest_direction_less_the_perfect_crystal_eV": {"r²SCAN": -1.86, "PBEsol": -2.11, "RPBE": -1.71}, "agreement": "The methods agree on the sign. In r²SCAN, PBEsol and RPBE that flux has a lower activation energy along the interface. They span 0.40 eV, or 19% of the largest."}, "log10_rates": {"about": "The common logarithm of (kT/h) exp(−E/kT), per second, with that activation energy as E. The prefactor is assumed, and entropies and correlation are left out, so it may be off by a few powers of ten.", "at_100_C": {"easiest direction": {"r²SCAN": -27.6, "PBEsol": -28.4, "RPBE": -25.7, "spread": 2.7}, "perfect crystal": {"r²SCAN": -40.9, "PBEsol": -45.6, "RPBE": -38.0, "spread": 7.6}}, "at_400_C": {"easiest direction": {"r²SCAN": -9.3, "PBEsol": -9.8, "RPBE": -8.3, "spread": 1.5}, "perfect crystal": {"r²SCAN": -16.7, "PBEsol": -19.3, "RPBE": -15.1, "spread": 4.2}}}}, "structures": {"of": "Ni as an interstitial, or on a site beside an interstitial Ir atom, at the interface, relaxed in r²SCAN", "cell_A": [[13.5935, 0.0, 0.0], [-6.7967, 11.7723, 0.0], [-0.6622, -0.2067, 22.9038]], "interface_at_z_A": 11.45, "symbols": "Si Si Si N N N N Si Si Si N N N N Si Si Si N N N N Si Si Si N N N N Si Si Si N N N N Si Si Si N N N N Ir Ir Ir Ir Ir Ir Ir Ir Ir Ir Ir Ir Ir Ir Ir Ir Ir Ir Ir Ir Ir Ir Ir Ir Ir Si Si Si N N N N Si Si Si N N N N Si Si Si N N N N Si Si Si N N N N Si Si Si N N N N Si Si Si N N N N Si Si Si N N N N Si Si Si N N N N Si Si Si N N N N Si Si Si N N N N Si Si Si N N N N Si Si Si N N N N Si Si Si N N N N Si Si Si N N N N Si Si Si N N N N Si Si Si N N N N Si Si Si N N N N Si Si Si N N N N Ir Ir Ir Ir Ir Ir Ir Ir Ir Ir Ir Ir Ir Ir Ir Ir Ir Ir Ir Ir Ir Ir Ir Ir Ir Ir Ir Ir Ir Ir Ir Ir Ir Ir Ir Ir Ir Ir Ir Ir Ir Ir Ir Ir Ir Ir Ir Ir Ir Ir Ir Ir Ir Ir Ir Ir Ir Ir Ir Ir Ir Ir Ir Ir Ir Ir Ir Ir Ir Ir Ir Ir Ir Ir Ir Ir Ir Ir Ir Ir Ir Ir Ir Ir Ir Ir Ir Ir Ir Ir Ir Ir Ir Ir Ir Ir Ir Ir Ir Ir Ni", "lowest_form_A": [[5.61, 6.45, 21.14], [5.18, 9.52, 21.12], [2.74, 7.61, 21.11], [4.51, 7.86, 21.19], [11.26, 1.14, 21.0], [6.98, 1.46, 20.96], [1.95, 9.21, 21.02], [-1.27, 10.36, 20.98], [5.24, 1.58, 21.0], [2.8, -0.15, 21.0], [4.52, 0.0, 20.96], [4.64, 4.96, 21.06], [0.15, 5.29, 21.01], [2.03, 1.41, 20.97], [-1.24, 2.53, 21.11], [-1.59, 5.54, 21.11], [9.57, 3.73, 21.11], [-2.28, 3.93, 21.22], [-2.25, 8.92, 20.96], [6.96, 9.41, 21.05], [8.92, 5.37, 21.01], [7.89, 1.44, 22.43], [1.34, 10.04, 22.41], [10.64, 0.28, 22.38], [8.87, -0.08, 22.37], [2.16, 6.59, 22.36], [6.79, 6.45, 22.38], [4.59, 10.53, 22.36], [1.22, 5.18, 22.38], [1.6, 2.21, 22.44], [4.23, 4.0, 22.45], [2.43, 3.82, 22.38], [-4.42, 10.78, 22.41], [-0.33, 10.41, 22.4], [4.72, 2.36, 22.41], [-5.6, 9.54, 22.44], [8.48, 6.34, 22.39], [-2.73, 8.15, 22.43], [-4.55, 8.06, 22.38], [9.01, 2.8, 22.5], [-0.15, 2.51, 22.5], [-2.12, 6.49, 22.5], [-5.7, 11.15, 1.58], [-0.18, 1.79, 1.44], [-1.62, 4.13, 1.64], [-2.97, 6.34, 1.38], [-4.31, 8.73, 1.58], [-3.0, 11.2, 1.44], [2.47, 1.74, 1.69], [0.95, 4.2, 1.37], [-0.32, 6.56, 1.46], [-1.6, 8.89, 1.68], [-0.25, 11.19, 1.43], [5.17, 1.8, 1.44], [3.69, 4.16, 1.59], [2.48, 6.6, 1.52], [1.13, 8.88, 1.57], [2.54, 11.29, 1.57], [7.84, 1.79, 1.68], [6.49, 4.16, 1.58], [5.15, 6.51, 1.66], [3.84, 8.86, 1.64], [5.26, 11.12, 1.53], [10.74, 1.87, 1.39], [9.22, 4.05, 1.47], [7.77, 6.46, 1.53], [6.52, 8.82, 1.66], [5.78, 6.32, 12.47], [5.21, 9.55, 12.39], [3.23, 6.93, 12.52], [4.79, 7.84, 12.47], [11.55, 1.08, 12.49], [6.68, 1.19, 12.62], [1.46, 9.34, 12.2], [-0.96, 11.39, 12.43], [5.14, 2.11, 12.42], [-4.17, 11.6, 12.44], [4.28, 0.5, 12.46], [4.25, 5.44, 12.67], [0.13, 5.44, 12.53], [1.65, 1.24, 12.5], [-1.2, 2.57, 12.48], [-1.59, 5.5, 12.49], [9.33, 3.75, 12.43], [-2.43, 3.85, 12.49], [-2.22, 8.56, 12.33], [6.99, 9.37, 12.35], [8.98, 5.42, 12.53], [7.96, 1.4, 13.84], [1.52, 10.19, 13.74], [10.84, 0.21, 13.77], [9.05, 0.02, 13.69], [2.23, 6.76, 13.92], [6.63, 6.34, 13.96], [4.7, 10.35, 13.85], [1.14, 5.36, 13.88], [1.44, 2.32, 13.81], [3.88, 4.27, 13.93], [2.18, 3.93, 13.78], [-4.51, 10.7, 13.88], [-0.29, 10.46, 13.82], [4.77, 2.77, 13.95], [-5.59, 9.33, 13.78], [8.38, 6.26, 13.87], [-2.84, 7.98, 13.82], [-4.58, 7.89, 13.8], [8.9, 2.87, 13.87], [-0.27, 2.63, 13.94], [-2.13, 6.37, 13.92], [5.55, 6.44, 15.34], [5.23, 9.49, 15.28], [2.73, 7.69, 15.29], [4.5, 7.88, 15.25], [11.3, 1.05, 15.26], [6.98, 1.45, 15.3], [1.97, 9.3, 15.2], [-1.3, 10.37, 15.26], [5.22, 1.71, 15.29], [-4.07, 11.63, 15.28], [4.49, 0.08, 15.22], [4.45, 5.07, 15.38], [0.17, 5.4, 15.33], [1.98, 1.47, 15.26], [-1.28, 2.5, 15.32], [-1.6, 5.53, 15.34], [9.49, 3.75, 15.3], [-2.34, 3.92, 15.3], [-2.28, 8.89, 15.24], [7.0, 9.33, 15.25], [8.82, 5.37, 15.32], [7.99, 1.45, 16.72], [1.5, 10.17, 16.67], [10.8, 0.19, 16.7], [9.03, 0.01, 16.68], [2.21, 6.85, 16.74], [6.54, 6.43, 16.77], [4.74, 10.35, 16.72], [1.18, 5.4, 16.74], [1.5, 2.33, 16.71], [3.99, 4.16, 16.78], [2.23, 3.96, 16.73], [-4.57, 10.76, 16.71], [-0.27, 10.33, 16.68], [4.74, 2.54, 16.74], [-5.61, 9.31, 16.7], [8.31, 6.24, 16.74], [-2.8, 8.05, 16.7], [-4.56, 7.87, 16.71], [9.01, 2.89, 16.75], [-0.27, 2.49, 16.75], [-2.07, 6.43, 16.76], [5.55, 6.44, 18.22], [5.22, 9.49, 18.18], [2.74, 7.68, 18.18], [4.5, 7.87, 18.2], [11.31, 1.05, 18.14], [7.0, 1.46, 18.15], [2.0, 9.3, 18.12], [-1.25, 10.35, 18.13], [5.23, 1.64, 18.16], [-4.06, 11.61, 18.14], [4.5, 0.02, 18.12], [4.52, 5.0, 18.21], [0.19, 5.4, 18.18], [2.0, 1.46, 18.14], [-1.25, 2.5, 18.2], [-1.57, 5.56, 18.2], [9.53, 3.75, 18.19], [-2.29, 3.94, 18.22], [-2.28, 8.9, 18.14], [6.99, 9.33, 18.15], [8.8, 5.37, 18.17], [8.01, 1.45, 19.58], [1.52, 10.15, 19.58], [10.81, 0.2, 19.59], [9.05, 0.0, 19.62], [2.24, 6.81, 19.61], [6.56, 6.44, 19.64], [4.73, 10.35, 19.61], [1.2, 5.38, 19.6], [1.52, 2.32, 19.58], [4.03, 4.12, 19.64], [2.25, 3.95, 19.64], [-4.56, 10.74, 19.57], [-0.24, 10.34, 19.56], [4.74, 2.5, 19.59], [-5.61, 9.32, 19.6], [8.32, 6.24, 19.61], [-2.79, 8.04, 19.58], [-4.57, 7.86, 19.63], [9.04, 2.9, 19.63], [-0.26, 2.48, 19.63], [-2.05, 6.42, 19.64], [-4.32, 10.39, 3.75], [1.09, 0.98, 3.8], [-0.25, 3.33, 3.78], [-1.61, 5.7, 3.78], [-2.96, 8.03, 3.81], [-1.62, 10.46, 3.75], [3.87, 0.97, 3.75], [2.44, 3.34, 3.83], [1.08, 5.69, 3.63], [-0.25, 8.05, 3.78], [1.11, 10.44, 3.74], [6.5, 0.97, 3.75], [5.15, 3.34, 3.75], [3.78, 5.7, 3.78], [2.44, 8.07, 3.77], [3.84, 10.45, 3.76], [9.27, 1.02, 3.81], [7.91, 3.36, 3.78], [6.53, 5.68, 3.79], [5.17, 8.06, 3.82], [6.56, 10.42, 3.8], [11.99, 1.02, 3.64], [10.62, 3.36, 3.8], [9.28, 5.68, 3.65], [7.91, 8.02, 3.77], [-2.98, 9.62, 5.96], [2.46, 0.2, 5.99], [1.09, 2.54, 6.0], [-0.23, 4.89, 5.94], [-1.6, 7.25, 5.96], [-0.26, 9.63, 5.96], [5.19, 0.21, 6.02], [3.82, 2.55, 5.98], [2.46, 4.93, 5.97], [1.13, 7.27, 5.97], [2.47, 9.64, 5.96], [7.9, 0.21, 5.96], [6.56, 2.56, 5.98], [5.16, 4.9, 5.97], [3.81, 7.27, 6.0], [5.19, 9.62, 6.01], [10.64, 0.2, 5.96], [9.27, 2.58, 6.0], [7.9, 4.93, 5.98], [6.54, 7.26, 6.01], [-5.68, 9.62, 5.97], [-0.26, 0.19, 6.02], [-1.62, 2.54, 5.96], [-2.98, 4.92, 5.97], [-4.35, 7.26, 5.95], [-1.62, 8.82, 8.12], [-2.95, 11.16, 8.17], [2.48, 1.76, 8.22], [1.11, 4.14, 8.18], [-0.24, 6.46, 8.12], [1.1, 8.82, 8.14], [-0.22, 11.2, 8.21], [5.21, 1.78, 8.18], [3.82, 4.13, 8.19], [2.43, 6.49, 8.35], [3.8, 8.82, 8.19], [2.48, 11.18, 8.18], [7.93, 1.78, 8.18], [6.55, 4.13, 8.19], [5.17, 6.46, 8.18], [6.54, 8.84, 8.22], [5.22, 11.18, 8.26], [10.66, 1.79, 8.2], [9.27, 4.15, 8.21], [7.91, 6.51, 8.25], [-4.33, 8.82, 8.23], [-5.69, 11.2, 8.23], [-0.26, 1.76, 8.24], [-1.6, 4.14, 8.14], [-3.03, 6.51, 8.18], [-0.27, 8.0, 10.24], [-1.52, 10.39, 10.35], [3.91, 0.94, 10.34], [2.46, 3.34, 10.33], [0.97, 5.61, 10.58], [2.33, 8.04, 10.69], [1.21, 10.38, 10.42], [6.71, 1.0, 10.42], [5.23, 3.31, 10.43], [3.81, 5.57, 10.48], [5.08, 7.98, 10.32], [3.89, 10.37, 10.43], [9.31, 0.97, 10.32], [7.96, 3.34, 10.42], [6.54, 5.69, 10.4], [7.86, 8.1, 10.46], [6.62, 10.43, 10.49], [11.93, 0.94, 10.46], [10.69, 3.4, 10.39], [9.22, 5.79, 10.5], [-2.95, 8.1, 10.57], [-4.29, 10.44, 10.37], [1.17, 1.04, 10.49], [-0.23, 3.26, 10.41], [-1.66, 5.78, 10.23], [-0.44, 9.01, 12.35]], "top_of_the_easiest_route_A": [[5.61, 6.45, 21.14], [5.18, 9.52, 21.12], [2.74, 7.61, 21.11], [4.51, 7.86, 21.19], [11.26, 1.14, 21.0], [6.98, 1.46, 20.96], [1.95, 9.21, 21.02], [-1.27, 10.36, 20.98], [5.24, 1.58, 21.0], [2.8, -0.15, 21.0], [4.52, 0.0, 20.96], [4.64, 4.96, 21.06], [0.15, 5.29, 21.01], [2.03, 1.41, 20.97], [-1.24, 2.53, 21.11], [-1.59, 5.54, 21.11], [9.57, 3.73, 21.11], [-2.28, 3.93, 21.22], [-2.25, 8.92, 20.96], [6.96, 9.41, 21.05], [8.92, 5.37, 21.01], [7.89, 1.44, 22.43], [1.34, 10.04, 22.41], [10.64, 0.28, 22.38], [8.87, -0.08, 22.37], [2.16, 6.59, 22.36], [6.79, 6.45, 22.38], [4.59, 10.53, 22.36], [1.22, 5.18, 22.38], [1.6, 2.21, 22.44], [4.23, 4.0, 22.45], [2.43, 3.82, 22.38], [-4.42, 10.78, 22.41], [-0.33, 10.41, 22.4], [4.72, 2.36, 22.41], [-5.6, 9.54, 22.44], [8.48, 6.34, 22.39], [-2.73, 8.15, 22.43], [-4.55, 8.06, 22.38], [9.01, 2.8, 22.5], [-0.15, 2.51, 22.5], [-2.12, 6.49, 22.5], [-5.7, 11.15, 1.58], [-0.18, 1.79, 1.44], [-1.62, 4.13, 1.64], [-2.97, 6.34, 1.38], [-4.31, 8.73, 1.58], [-3.0, 11.2, 1.44], [2.47, 1.74, 1.69], [0.95, 4.2, 1.37], [-0.32, 6.56, 1.46], [-1.6, 8.89, 1.68], [-0.25, 11.19, 1.43], [5.17, 1.8, 1.44], [3.69, 4.16, 1.59], [2.48, 6.6, 1.52], [1.13, 8.88, 1.57], [2.54, 11.29, 1.57], [7.84, 1.79, 1.68], [6.49, 4.16, 1.58], [5.15, 6.51, 1.66], [3.84, 8.86, 1.64], [5.26, 11.12, 1.53], [10.74, 1.87, 1.39], [9.22, 4.05, 1.47], [7.77, 6.46, 1.53], [6.52, 8.82, 1.66], [5.76, 6.3, 12.47], [5.23, 9.48, 12.52], [3.19, 6.84, 12.49], [4.71, 7.78, 12.46], [11.57, 1.04, 12.52], [6.83, 1.27, 12.51], [2.24, 9.65, 11.97], [-0.88, 9.35, 12.28], [5.22, 1.79, 12.36], [-4.15, 11.5, 12.44], [4.32, 0.22, 12.1], [4.25, 5.36, 12.63], [0.16, 5.34, 12.52], [1.71, 1.15, 12.52], [-1.18, 2.52, 12.5], [-1.57, 5.47, 12.5], [9.38, 3.73, 12.45], [-2.39, 3.82, 12.5], [-2.41, 8.64, 12.49], [6.82, 9.06, 12.92], [9.0, 5.39, 12.53], [7.96, 1.37, 13.78], [1.65, 10.14, 13.67], [10.86, 0.18, 13.81], [9.08, 0.0, 13.72], [2.23, 6.69, 13.91], [6.61, 6.23, 13.95], [4.69, 10.32, 13.95], [1.16, 5.27, 13.88], [1.48, 2.22, 13.83], [3.92, 4.12, 13.86], [2.21, 3.84, 13.76], [-4.54, 10.58, 13.95], [-0.14, 10.0, 13.71], [4.71, 2.55, 13.84], [-5.62, 9.14, 14.16], [8.36, 6.15, 13.9], [-2.86, 7.88, 13.92], [-4.59, 7.76, 14.0], [8.96, 2.83, 13.88], [-0.23, 2.56, 13.95], [-2.09, 6.31, 13.94], [5.56, 6.34, 15.33], [5.21, 9.43, 15.37], [2.75, 7.63, 15.28], [4.53, 7.79, 15.26], [11.32, 1.01, 15.3], [7.0, 1.4, 15.26], [2.08, 9.27, 15.18], [-1.21, 10.23, 15.16], [5.24, 1.6, 15.24], [-4.02, 11.54, 15.3], [4.55, -0.06, 15.13], [4.49, 4.94, 15.32], [0.19, 5.32, 15.34], [2.02, 1.38, 15.29], [-1.25, 2.45, 15.34], [-1.57, 5.47, 15.35], [9.53, 3.68, 15.32], [-2.3, 3.86, 15.32], [-2.27, 8.81, 15.28], [6.97, 9.26, 15.53], [8.82, 5.29, 15.35], [8.0, 1.4, 16.7], [1.55, 10.12, 16.64], [10.8, 0.16, 16.72], [9.04, -0.03, 16.68], [2.23, 6.8, 16.73], [6.55, 6.36, 16.77], [4.72, 10.31, 16.79], [1.21, 5.34, 16.74], [1.53, 2.27, 16.72], [4.01, 4.08, 16.74], [2.25, 3.9, 16.73], [-4.53, 10.7, 16.76], [-0.23, 10.27, 16.63], [4.76, 2.46, 16.69], [-5.58, 9.26, 16.87], [8.32, 6.19, 16.76], [-2.77, 8.0, 16.74], [-4.54, 7.82, 16.8], [9.03, 2.84, 16.76], [-0.24, 2.44, 16.77], [-2.05, 6.37, 16.77], [5.56, 6.4, 18.21], [5.22, 9.46, 18.23], [2.75, 7.65, 18.18], [4.52, 7.83, 18.21], [11.32, 1.03, 18.16], [7.01, 1.44, 18.14], [2.01, 9.26, 18.12], [-1.22, 10.32, 18.09], [5.25, 1.61, 18.14], [-4.02, 11.58, 18.17], [4.54, -0.02, 18.1], [4.53, 4.95, 18.18], [0.21, 5.37, 18.18], [2.02, 1.42, 18.16], [-1.24, 2.47, 18.2], [-1.56, 5.52, 18.21], [9.55, 3.72, 18.2], [-2.28, 3.9, 18.23], [-2.25, 8.87, 18.15], [7.0, 9.3, 18.26], [8.81, 5.33, 18.19], [8.01, 1.44, 19.57], [1.52, 10.13, 19.56], [10.81, 0.19, 19.6], [9.05, -0.01, 19.61], [2.25, 6.8, 19.61], [6.56, 6.42, 19.63], [4.71, 10.34, 19.64], [1.21, 5.37, 19.6], [1.52, 2.31, 19.58], [4.04, 4.11, 19.62], [2.26, 3.93, 19.65], [-4.54, 10.72, 19.6], [-0.24, 10.32, 19.55], [4.75, 2.48, 19.57], [-5.59, 9.3, 19.66], [8.32, 6.22, 19.61], [-2.78, 8.02, 19.58], [-4.55, 7.85, 19.66], [9.04, 2.88, 19.64], [-0.25, 2.47, 19.64], [-2.04, 6.4, 19.64], [-4.33, 10.4, 3.74], [1.07, 1.0, 3.79], [-0.28, 3.36, 3.78], [-1.62, 5.72, 3.79], [-2.96, 8.04, 3.8], [-1.62, 10.48, 3.73], [3.86, 0.98, 3.73], [2.42, 3.36, 3.82], [1.07, 5.71, 3.63], [-0.26, 8.06, 3.78], [1.1, 10.45, 3.74], [6.5, 0.98, 3.74], [5.14, 3.36, 3.74], [3.77, 5.72, 3.78], [2.43, 8.09, 3.77], [3.82, 10.46, 3.76], [9.26, 1.04, 3.81], [7.9, 3.37, 3.77], [6.52, 5.69, 3.77], [5.16, 8.07, 3.82], [6.54, 10.43, 3.78], [11.97, 1.04, 3.63], [10.61, 3.38, 3.8], [9.28, 5.7, 3.64], [7.9, 8.04, 3.76], [-2.98, 9.65, 5.95], [2.43, 0.24, 5.96], [1.06, 2.59, 5.97], [-0.25, 4.93, 5.95], [-1.61, 7.3, 5.99], [-0.27, 9.66, 5.98], [5.18, 0.25, 5.97], [3.8, 2.58, 5.95], [2.44, 4.95, 5.96], [1.11, 7.3, 5.99], [2.45, 9.65, 5.97], [7.89, 0.24, 5.97], [6.54, 2.58, 5.96], [5.15, 4.92, 5.96], [3.79, 7.3, 6.0], [5.17, 9.64, 5.99], [10.61, 0.22, 5.97], [9.26, 2.6, 5.99], [7.89, 4.94, 5.95], [6.52, 7.28, 5.99], [-5.7, 9.65, 5.95], [-0.3, 0.23, 5.98], [-1.64, 2.56, 5.97], [-2.99, 4.96, 5.98], [-4.36, 7.29, 5.93], [-1.62, 8.91, 8.22], [-2.96, 11.24, 8.07], [2.42, 1.81, 8.16], [1.08, 4.18, 8.18], [-0.26, 6.52, 8.15], [1.08, 8.87, 8.16], [-0.25, 11.24, 8.23], [5.19, 1.82, 8.15], [3.79, 4.16, 8.16], [2.4, 6.51, 8.34], [3.78, 8.85, 8.19], [2.46, 11.22, 8.16], [7.9, 1.82, 8.18], [6.54, 4.16, 8.16], [5.14, 6.48, 8.17], [6.5, 8.85, 8.18], [5.14, 11.2, 8.25], [10.64, 1.81, 8.2], [9.26, 4.17, 8.21], [7.9, 6.5, 8.17], [-4.33, 8.85, 8.14], [-5.74, 11.24, 8.15], [-0.29, 1.79, 8.24], [-1.61, 4.18, 8.16], [-3.03, 6.55, 8.18], [-0.26, 8.1, 10.38], [-1.63, 10.64, 10.47], [3.79, 1.05, 10.25], [2.42, 3.36, 10.3], [0.96, 5.66, 10.57], [2.34, 8.01, 10.65], [1.17, 10.42, 10.39], [6.75, 1.02, 10.43], [5.23, 3.3, 10.4], [3.81, 5.56, 10.45], [5.11, 8.02, 10.34], [3.81, 10.36, 10.69], [9.3, 1.03, 10.33], [7.94, 3.39, 10.41], [6.53, 5.72, 10.37], [7.9, 8.07, 10.27], [6.51, 10.42, 10.36], [11.9, 0.93, 10.47], [10.69, 3.44, 10.41], [9.21, 5.81, 10.5], [-2.99, 8.18, 10.52], [-4.32, 10.51, 10.17], [1.14, 1.06, 10.49], [-0.24, 3.28, 10.43], [-1.68, 5.86, 10.26], [1.39, -2.12, 12.01]]}, "run_times": ["search for forms and paths on the learned potential PET-MAD, 26 runs (107 to 294 atoms): 2 to 2,091 s each on 8 vCPUs (AMD EPYC, AMD EPYC 9755, Intel Xeon).", "search for forms and paths on the learned potential PET-MAD, 3 runs (292 to 294 atoms): 106 to 23,377 s each on 16 vCPUs (AMD EPYC 9755, Intel Xeon).", "force constants on the learned potential PET-MAD, from which DFT's optimiser starts, 50 runs (292 to 294 atoms): 87 to 918 s each on 8 vCPUs (AMD EPYC, AMD EPYC 9755, Intel Xeon).", "r²SCAN relaxations of forms, paths and saddles in the DFT code, 57 runs (292 to 294 atoms): 30 to 707 s each on one H100.", "r²SCAN single point, with a search for lower electronic states, in the DFT code, 32 runs (107 to 294 atoms): 35 to 119 s each on one H100.", "PBEsol stresses of the perfect crystal, for its lattice, in the DFT code (1 atoms): 5 s on 16 vCPUs (AMD EPYC).", "PBEsol single point, with a search for lower electronic states, in the DFT code, 13 runs (107 to 294 atoms): 21 to 66 s each on one H100.", "RPBE stresses of the perfect crystal, for its lattice, in the DFT code (1 atoms): 5 s on 16 vCPUs (AMD EPYC).", "RPBE single point, with a search for lower electronic states, in the DFT code, 13 runs (107 to 294 atoms): 22 to 64 s each on one H100.", "r²SCAN single point, with a search for lower electronic states, in the DFT code, 2 runs (108 to 293 atoms): 49 to 99 s each on one H200.", "PBEsol single point, with a search for lower electronic states, in the DFT code, 2 runs (108 to 293 atoms): 20 to 51 s each on one H200.", "RPBE single point, with a search for lower electronic states, in the DFT code, 2 runs (108 to 293 atoms): 27 to 45 s each on one H200.", "r²SCAN relaxations of forms, paths and saddles in the DFT code, 6 runs (107 to 108 atoms): 628 to 1,552 s each on 16 vCPUs (AMD EPYC 9755, Intel Xeon 6975P-C)."]}